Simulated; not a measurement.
{"formula": "La4PtO7", "space_group": "C2/m", "property": "dielectric response", "method": {"name": "r²SCAN perturbation theory, at 0 K", "program": "dft", "known_error": "In our tests against measurements, in r²SCAN, electronic permittivities over 5, in transition metals' compounds, were typically 16% too high (12 crystals)."}, "notes": ["In our tests on crystals that have gaps under 1.5 eV and no Pb or Bi, the electronic permittivity was up to 40% off.", "The indices and the reflectance, at normal incidence, hold well below the gap and above the vibrations, and the polarisability is by Clausius and Mossotti's relation. A single permittivity is a mean over directions, and the single index and the reflectance follow from the mean electronic permittivity. The principal indices are listed lowest first, and the birefringence is their spread.", "Tensors have x along a and y in the plane of a and b, and a Born tensor is that of the atom at its site's listed position, with a row for each direction of the field. An element's sites are numbered in the structure's order.", "The listed frequencies are harmonic, at Γ and transverse, with each degenerate set given once, and a negative one is imaginary. Stability away from Γ wasn't calculated.", "The values leave out spin–orbit coupling."], "caution": "Some of these results are doubtful; see the notes after them.", "values": {"static_permittivity": null, "electronic_permittivity": 5.08, "ionic_permittivity": null, "refractive_index": 2.25, "principal_refractive_indices": [2.128, 2.302, 2.326], "birefringence": 0.199, "reflectance_below_the_gap": 0.148, "electronic_polarisability_Å3_per_formula_unit": 25.7, "static_permittivity_tensor": null, "electronic_permittivity_tensor": [[5.24, 0, -0.21], [0, 5.41, 0], [-0.21, 0, 4.59]], "born_charges_e": [{"site": "La1", "mean": 4.34, "tensor": [[4.57, 0, 0.11], [0, 4.6, 0], [-0.13, 0, 3.83]]}, {"site": "La2", "mean": 4.21, "tensor": [[4.18, 0, -0.08], [0, 4.16, 0], [0.09, 0, 4.29]]}, {"site": "Pt", "mean": 1.48, "tensor": [[1.89, 0, -1.38], [0, 2.98, 0], [-1.12, 0, -0.42]]}, {"site": "O1", "mean": -2.58, "tensor": [[-1.87, 0, -0.14], [0, -4.71, 0], [-0.19, 0, -1.16]]}, {"site": "O2", "mean": -2.4, "tensor": [[-3.39, 0, 0.53], [0, -1.91, 0], [0.53, 0, -1.9]]}, {"site": "O3", "mean": -2.76, "tensor": [[-2.47, 0, 0.28], [0, -2.91, 0], [0.29, 0, -2.91]]}, {"site": "O4", "mean": -2.83, "tensor": [[-2.91, 0, -0.09], [0, -3.07, 0], [-0.12, 0, -2.52]]}], "infrared_active_frequencies_cm-1": [-204, 30, 80, 109, 114, 143, 175, 195, 246, 266, 274, 331, 331, 390, 419, 444, 524, 571], "permittivity_that_each_adds": null, "other_optical_frequencies_cm-1": [85, 97, 116, 125, 169, 178, 215, 225, 308, 323, 333, 410, 420, 508, 589], "highest_polar_longitudinal_frequency_cm-1": 673}, "structure": {"cell": {"a": 13.441, "b": 4.053, "c": 9.372, "beta": 132.99}, "sites": [["La", "4i", 0.2497, 0, 0.8395], ["La", "4i", 0.4159, 0, 0.6142], ["Pt", "2a", 0, 0, 0], ["O", "2b", 0, 0.5, 0], ["O", "4i", 0.0893, 0, 0.891], ["O", "4i", 0.2022, 0, 0.5525], ["O", "4i", 0.3693, 0, 0.3067]], "relaxed_in": "r²SCAN", "starting_structure": "a calculated one, made by putting other elements into a structure from the Materials Project or the Crystallography Open Database and relaxing it with the learned potential PET-OMat"}, "ground_state": {"method": "r²SCAN", "program": "dft", "energy_above_hull_meV_per_atom": 14, "magnetic_order": "none"}, "notes_on_the_results": {"notes": ["The least direct gap is only 1.39 eV in r²SCAN, whose gaps are usually too narrow, so the electronic permittivity and the figures that grow with it may be too large. In our tests r²SCAN's ε∞ was 7% above measurement in GaAs, but 29% in Cu₂O, whose band edge has d states.", "The static permittivity is too unsure to count as a result. A vibration at Γ is imaginary, at 204i cm⁻¹, so in r²SCAN the crystal would distort, unless zero-point motion or heat holds it. The ions' response holds only at a minimum. Moving the atoms along the vibration at 204i cm⁻¹ would lower the space group to Cm. From the electrons and the real vibrations alone, the static permittivity would be 23.8 along b, and from 18.1 to 52.0 in the plane of a and c, with a mean of 31.3. That leaves out a polar vibration that came out imaginary or at zero, so a real crystal's value may be far higher for a field along that vibration's dipole.", "The lowest optical vibration's kinetic energy is 93% O, and the highest one's 100% O.", "By site, the lowest vibration's kinetic energy is 92% O1.", "The structure's symmetry forbids piezoelectricity.", "The remaining notes are on the crystal's structure and ground state.", "The crystal lies 14 meV per atom above another structure of this formula, one built by analogy in space group P-1.", "In our tests on compounds of Rh, Ir, Pd, Pt or Au with oxygen or a halogen, so narrow a gap in r²SCAN was typically 45 to 65% narrower than HSE06's, which may itself be too wide."]}, "run_times": {"this_property": ["r²SCAN DFPT Γ-point phonons, permittivity and Born charges with their ground state (12 atoms, 144 k-points, 288-point k-mesh for the density and further k-points of its own for the field's response): 40 min on 4 vCPUs (AMD EPYC 7571)."]}}